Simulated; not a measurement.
{"formula": "Ag5Co3F12", "space_group": "P-62m", "property": "plasma frequency and Fermi velocity", "method": {"name": "r²SCAN+U (U = 2.3 eV on Co)", "program": "The DFT code and BoltzTraP2 26.3.1", "known_error": "In our tests on 28 metals, its plasma frequencies missed the measured ones by 13% in the median and were mostly too high, most of all in the magnets Fe and FeSn, at 1.7 and 2.6 times the measured."}, "notes": ["BoltzTraP2 interpolated the bands from 576 irreducible k-points. The sums over the Fermi surface are at 300 K, without spin–orbit coupling. The plasma frequency is Drude's, unscreened. All electrons are taken to have one mean free path λ, which isn't calculated. Correlations that make electrons heavier are left out.", "These figures depend on the U, and this method can leave a real Mott insulator metallic.", "These are the figures of the magnetic order that is given, and can change much with that order.", "The remaining notes are on the crystal's structure and ground state.", "r²SCAN+U can choose the wrong magnetic order, or give one to a crystal that really has none."], "caution": "The crystal's structure or ground state is in some doubt; see the notes after the results.", "structure": {"cell": {"a": 9.888, "c": 3.153}, "sites": [["Ag", "2c", "1/3", "2/3", 0], ["Ag", "3f", 0.2783, 0, 0], ["Co", "3g", 0.658, 0, 0.5], ["F", "3f", 0.5292, 0, 0], ["F", "3f", 0.7923, 0, 0], ["F", "6k", 0.2174, 0.4455, 0.5]], "relaxed_in": "r²SCAN+U (U = 2.3 eV on Co)", "starting_structure": "a calculated one from the Alexandria database"}, "values": {"plasma_frequency_eV": 0.52, "rms_fermi_velocity_1e5_m_per_s": 0.44, "resistivity_times_mean_free_path_1e-16_ohm_m2": 85.5, "lowest_plasma_frequency_eV": 0.3, "highest_plasma_frequency_eV": 0.79, "resistivity_times_mean_free_path_along_best_axis_1e-16_ohm_m2": 37.5, "resistivity_times_mean_free_path_along_worst_axis_1e-16_ohm_m2": 237, "spin_polarisation_of_current_percent": -99}, "ground_state": {"method": "r²SCAN+U", "program": "dft", "energy_above_hull_meV_per_atom": 11, "magnetic_order": "ferromagnetic", "kind_of_order_is_decided_in_this_method": false}, "notes_on_the_results": {"notes": ["The plasma frequency is 0.30 eV in the ab plane and 0.79 along c, with a root mean square of 0.52.", "The resistivity times λ is 237 × 10⁻¹⁶ Ω m² in the ab plane and 37.5 along c, with a harmonic mean of 85.5.", "The mean plasma frequency is 0.03 eV for the majority spin and 0.52 eV for the minority spin, which add in squares. In these sums the two spins have 0.00 and 0.71 states per eV and atom. With one relaxation time, the current's spin polarisation is 99%, in favour of the minority spin.", "The remaining notes are on the crystal's structure and ground state.", "The magnetic order is undecided, since the lowest states are too close to rank with confidence.", "The crystal comes out as a metal with its U, which suits insulators: a U favours moments, and an order of charges or orbitals that would open a gap can be missed."]}, "run_times": {"this_property": ["r²SCAN+U single point with band energies, 6 runs (20 atoms, 400 k-points, spin-polarised): from 98 s (bands at 78 k-points) to 4.1 min (bands at 320 k-points) on 16 vCPUs (AMD EPYC), summing to 17 min.", "BoltzTraP2, band interpolation and Boltzmann transport, 3 runs (20 atoms): from 5 s (18 bands, 78 irreducible k-points) to 9 s (19 bands, 576 irreducible k-points) on 4 vCPUs (AMD EPYC), summing to 20 s.", "Together these used 4.6 vCPU-hours."]}}